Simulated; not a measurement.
{"molecule": "GeH2(py)", "what": "The cross section and rate for the ionisation of dihydrido(pyridine)germanium by electrons, with its polarisability, in the gas", "formula": "C5H7GeN", "ligands": {"py": "pyridine"}, "about": "Each species is calculated as one molecule in vacuum, in its lowest form found. Molecules are chosen to fill series, and some have never been made.", "series": ["The ions of MH2(py), in the gas", "The ions of GeH2L (L neutral), in the gas"], "method": {"structure": "The lowest form found of the neutral, a singlet, from starts that the learned potential OrbMol-v2 proposed. It was relaxed in ωB97X-D3(BJ), in PySCF.", "cross_section": "The binary-encounter-Bethe (BEB) model of Kim and Rudd (Phys. Rev. A 50, 3954), a formula with no fitted constant, on the binding and kinetic energies of Hartree–Fock orbitals from PySCF 2.15.1. Those are in def2-TZVP. The level with the largest share (96%) of the orbital that ωB97X-D3(BJ)'s ion lacks is moved to ωB97M-V's vertical ionisation energy, as is any that lies above that, and the others keep Hartree–Fock's energies, which are often too deep. The rates depend strongly on those levels, so they're rougher than the peak. It's the total over all the ions that a collision gives, but leaves out excitation followed by autoionisation. Orbitals of like energies are listed together. Atoms beyond Ne have that basis uncontracted, and SBKJC core potentials, after Huo and Kim (Chem. Phys. Lett. 319, 576). Ionisation from those cores is left out.", "on_G₀W₀'s_levels": "The same sum, on ωB97X-D3(BJ)'s orbitals in that basis, with their binding energies from PySCF's G₀W₀ (density-fitted, by analytic continuation), and with no level moved. Each estimates a band of the photoelectron spectrum, without spin–orbit coupling, though beyond about 20 eV a real band often breaks up into satellites. Levels that DFT puts deeper than 40 eV only keep DFT's energies, and are marked so. A level's make-up is Löwdin's, in the free atoms' orbitals.", "dipole_and_polarisability": "ωB97M-V without its VV10 term, in PySCF, with all electrons in x2c-TZVPPall and diffuse functions. The polarisability is the electronic part alone, from the dipole in small static fields."}, "checks_against_measurements": ["On 13 measured peak cross sections of main-group molecules (etchants, CO2 and halides of Si, Ga, Ge and Sn), BEB on Hartree–Fock's levels is off by a mean of 1.54 Å² (20.6%), and it misses the limits that were set beforehand (20% in values, 50% in their differences, and 85% of those with the right sign). Its mean signed error is -9.8%, and its largest is 3.71 Å². Its differences between related molecules are 38% off, and 10 of the 11 that are clearly not zero have the right sign. On those 13, BEB on G₀W₀'s levels is off by 22.7%, and misses the limits too. On 7 more (alcohols, oxides of nitrogen and C2H2), which are too few to judge, the two are off by 12.5% and 20.6%, or 16.1% and 19.5% with a rough value for SiMe4.", "The rates, and the cross sections away from the peak, aren't checked.", "On 240 measured photoelectron bands up to 20 eV, of 50 small closed-shell molecules with no metal (matched in order), G₀W₀ is off by a mean of 0.24 eV (1.6%) and at most 1.0 eV, which passes the limit of 3% that was set beforehand. On 58 measured first bands of closed shells, many with heavy atoms, G₀W₀ is off by a mean of 0.15 eV (1.3%) and at most 0.5 eV, which passes the limit of 3% that was set beforehand. Radicals' aren't checked.", "On 16 measured polarisabilities (of hydrides, halides, three metallocenes and OsO4), ωB97M-V is off by a mean of 0.31 Å³ (3.6%), which passes the limit of 6% that was set beforehand, as do its trends. It had no case like this one, so this counts as unchecked."], "vertical_ionisation_energy_eV": {"ωB97M-V": 7.5, "PBE0-D3(BJ)": 7.4, "r²SCAN-D4": 7.4, "B2GP-PLYP-D3(BJ)": 7.44, "CCSD(T)": 7.56}, "Hartree–Fock_orbitals_[binding_eV,kinetic_eV,electrons]": [[7.6, 12.3, 2, "moved to the ionisation energy"], [10.2, 21.7, 2], [10.4, 24.5, 2], [11.8, 28.0, 2], [12.9, 40.1, 2], [15.1, 38.4, 2], [16.0, 29.0, 4], [17.2, 32.9, 2], [18.2, 24.4, 2], [18.6, 34.1, 2], [19.1, 42.3, 2], [20.9, 26.0, 2], [24.4, 42.2, 4], [29.2, 44.1, 2], [30.6, 44.2, 2], [35.6, 49.4, 2], [307.3, 435.9, 10], [425.2, 601.9, 2]], "BEB_cross_section_Å²": {"8 eV": 0.222, "10 eV": 1.11, "12 eV": 2.36, "15 eV": 4.42, "20 eV": 7.69, "30 eV": 12.5, "50 eV": 16.1, "70 eV": 16.6, "100 eV": 15.8, "200 eV": 12.3, "500 eV": 7.07, "1000 eV": 4.26}, "its_peak": {"eV": 67, "Å²": 16.6}, "BEB_rate_coefficient_for_Maxwellian_electrons_m³_per_s": {"kT = 2 eV": {"value": 1.3e-15, "with_the_methods'_highest_and_lowest_ionisation_energies": [1.3e-15, 1.4e-15]}, "kT = 3 eV": {"value": 7e-15, "with_the_methods'_highest_and_lowest_ionisation_energies": [6.8e-15, 7.3e-15]}, "kT = 5 eV": {"value": 3.3e-14, "with_the_methods'_highest_and_lowest_ionisation_energies": [3.2e-14, 3.4e-14]}, "kT = 10 eV": {"value": 1.4e-13, "with_the_methods'_highest_and_lowest_ionisation_energies": [1.4e-13, 1.4e-13]}}, "on_G₀W₀'s_levels": {"G₀W₀_levels_[binding_eV,kinetic_eV,electrons,make-up]": [[7.6, 13.0, 2, "62% Ge 4p, 22% Ge 4s"], [9.9, 16.1, 2, "56% H 1s, 34% Ge 4p"], [10.5, 30.8, 2, "97% C 2p"], [11.6, 32.0, 2, "66% C 2p, 25% N 2p"], [11.6, 41.4, 2, "40% N 2p, 20% C 2p"], [13.9, 39.2, 2, "61% C 2p, 29% H 1s"], [14.6, 30.9, 4, "54% C 2p"], [15.8, 33.7, 2, "71% C 2p, 25% H 1s"], [16.7, 27.8, 2, "43% C 2p, 30% H 1s"], [16.8, 29.9, 2, "33% H 1s, 22% C 2p"], [17.1, 42.6, 2, "75% C 2p"], [18.8, 25.7, 2, "44% C 2p, 23% H 1s"], [21.5, 43.0, 4, "42% C 2p, 29% C 2s"], [25.1, 45.1, 2, "59% C 2s"], [26.2, 45.3, 2, "55% C 2s, 26% C 2p"], [30.2, 50.1, 2, "38% N 2s, 33% C 2s"], [281.2, 435.4, 10, "99% C 1s", "DFT's"], [394.0, 601.3, 2, "100% N 1s", "DFT's"]], "BEB_cross_section_Å²": {"8 eV": 0.178, "10 eV": 1.05, "12 eV": 2.4, "15 eV": 4.68, "20 eV": 8.56, "30 eV": 13.9, "50 eV": 17.8, "70 eV": 18.3, "100 eV": 17.4, "200 eV": 13.4, "500 eV": 7.68, "1000 eV": 4.62}, "its_peak": {"eV": 66, "Å²": 18.3}, "BEB_rate_coefficient_for_Maxwellian_electrons_m³_per_s": {"kT = 2 eV": 1.3e-15, "kT = 3 eV": 7.3e-15, "kT = 5 eV": 3.6e-14, "kT = 10 eV": 1.5e-13}, "agreement": "Its first level, at 7.57 eV, is 1% above ωB97M-V's vertical ionisation energy. Its peak is 10% above that on Hartree–Fock's levels, and its rate at kT = 3 eV is 4% above theirs."}, "in_ωB97M-V": {"dipole_moment_D": 6.46, "mean_polarisability_Å³": 15.8}, "atoms_in_ωB97X-D3(BJ)_Å": "Ge 0.000 0.000 0.000; H -0.534 1.274 -0.794; H 0.283 -0.810 -1.343; C 2.460 1.249 -1.320; C 3.740 1.782 -1.419; C 4.526 1.858 -0.268; C 4.002 1.400 0.940; C 2.711 0.880 0.950; N 1.965 0.812 -0.156; H 1.794 1.160 -2.180; H 4.111 2.130 -2.385; H 5.537 2.272 -0.313; H 4.580 1.441 1.865; H 2.239 0.501 1.861", "run_times": ["ωB97X-D3(BJ) relaxations of a neutral species, with its vibrations, and its single points in four functionals and with spin–orbit coupling, and its ions at that structure, its Hartree–Fock orbitals and its dipole in small fields, in PySCF (14 atoms): 566 s on 8 vCPUs (AMD EPYC).", "ωB97X-D3(BJ) single points of a neutral and its cation, with the neutral's Hartree–Fock orbitals and G0W0 levels, in PySCF (14 atoms): 58 s on 4 vCPUs (AMD EPYC)."]}